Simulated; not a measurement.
{"fragment": "Co(tmeda)Cl2", "formula": "CoC6H16N2Cl2", "abbreviations": {"tmeda": "tetramethylethylenediamine, C6H16N2"}, "face": "CoAl(110)", "about": "Part of a network of reactions for the thermal atomic layer deposition of CoAl on itself. The slab was cut from the crystal at rev-vdW-DF2's lattice (a = 2.839 Å), and is 6.2 Å thick, with its lowest 50% of atoms held and Al and Co outermost. It's the face that NiAl and RhAl have lowest in rev-vdW-DF2, and its surface energy is 5% above that of CoAl's own lowest, (210), at the middle of the film's range of chemical potentials. In rev-vdW-DF2's tests of this slab with Cl, CO and an adatom, a finer k-mesh than the energies' moved an energy of adsorption by up to 0.02 eV (0.8%), a wider cell (where the site was the same) by 0.006 eV (0.3%), and more held layers by 0.04 eV (1.9%), where the percentages are of those energies' mean size. The clean slab has no moment in rev-vdW-DF2, but r²SCAN+rVV10 has a magnetic state that is 41 meV an atom lower, which isn't used.", "method": "Plane-wave PAW DFT. rev-vdW-DF2 made the structures and vibrations, from starts that learned potentials proposed, and r²SCAN+rVV10, optB88-vdW and RPBE are single points on those structures. optB88-vdW is close kin to rev-vdW-DF2, so their agreement shows little, and RPBE has no dispersion, so it binds large fragments too weakly. A star marks what is adsorbed. Each fragment is alone in its cell on a clean face, where a film that grows is crowded and rough. Energies are electronic, with no zero-point energy unless they say so. The slab is Al56Co56, with its lowest 56 atoms held, in a cell of 1.60 nm² by 25 Å, with a dipole correction. Its k-mesh is 2×2 shifted for structures and 2×2 shifted for energies, which are extrapolated from a Gaussian smearing of 0.2 eV. Each energy had a search for lower electronic states. rev-vdW-DF2's also tested for a magnet, and the other methods have spin only where it found one. Free molecules and solids were relaxed in rev-vdW-DF2 too, in cells and meshes of their own, and each method has one cutoff for them and the slab. Atoms count as bonded within 1.22 times the sum of their covalent radii plus 0.1 Å, and hollows of different stacking aren't told apart. Wavenumbers are with the slab held still, so by the reduced mass the stretch of a bond to one of its atoms is too low, by up to about half where that atom is much the lighter.", "search": "The learned potential PET-MAD relaxed 112 starts, which were made by bringing the free molecule down onto the face, so a form that lies behind a barrier isn't among them. It then tried 96 changes to the lowest. Another learned potential relaxed 144 more starts. DFT relaxed 5 of the proposed structures.", "known_errors": ["Against 9 binding energies of H, O and small molecules on Ru, Rh and Ir, derived from measurements, the mean absolute error was 0.33 eV (29% of the mean size) in rev-vdW-DF2, 0.49 (43%) in r²SCAN+rVV10, 0.33 (29%) in optB88-vdW and 0.29 (25%) in RPBE. In rev-vdW-DF2, all of them were too strong. RPBE's error is mostly that of NH₃ and two alkanes, which it binds too weakly or not at all. In rev-vdW-DF2, 7 differences between them of over 0.2 eV (0.61 on average) were 25% off, and 100% had the right sign. So rev-vdW-DF2 missed our pass mark (0.2 eV and 25%, with differences under 50% off and 85% right in sign). Trends between faces are barely tested. No measured case had a halogen, a precursor or a large ligand, or was on Mo or a compound.", "In all 26 whole reactions that were checked against tabulated enthalpies (of metal halides, carbonyls and RuO₄), all four methods put the way from the gaseous precursor to the film too far uphill, by a mean 1.6 to 1.9 eV a molecule (47% to 57% of the mean size). Their spread doesn't show this error, and how it's shared among the steps is unknown.", "A random 75 early fragments were searched again, about three times as hard and from another seed. In rev-vdW-DF2 that found a state over 0.1 eV lower (3% of a mean formation energy) in 6 of them, by at most 0.8 eV. The larger ones among them had had about 50 to 65 starts on PET-MAD, where later ones have 112."], "adsorption_energy_eV": {"reaction": "Co(tmeda)Cl2(g) → Co(tmeda)Cl2*", "unpaired_electrons_in_the_gas": 3, "rev-vdW-DF2": -2.05, "optB88-vdW": -2.04, "RPBE": -0.16, "range": "1.89 eV, 133% of their mean size (0.01 eV without RPBE)", "signs": "agree"}, "formation_energy_eV": {"reaction": "Co(solid) + 6 CH4(g) + 2 NH3(g) + 2 HCl(g) → Co(tmeda)Cl2* + 8 H2(g)", "rev-vdW-DF2": 3.1, "optB88-vdW": 2.79, "RPBE": 6.5, "range": "3.71 eV, 90% of their mean size (0.31 eV without RPBE)", "signs": "agree"}, "desorption": {"about": "Whole, by detailed balance with an ideal gas, assuming that every collision sticks with no barrier, on 15 sites a nm². It may react sooner. The adsorbate's atoms vibrate harmonically on a rigid slab, with imaginary modes and those under 50 cm⁻¹ raised to that, which understates the entropy of what is loosely bound.", "°C": [200, 300, 400], "rev-vdW-DF2_zero_point_change_on_adsorbing_eV": 0.01, "free_energy_of_adsorption_at_10_Pa_eV": {"rev-vdW-DF2": [-0.56, -0.25, 0.05], "optB88-vdW": [-0.55, -0.25, 0.05]}, "log10_rate_constant_per_s": {"rev-vdW-DF2": [-2.2, 1.4, 4.0], "optB88-vdW": [-2.1, 1.5, 4.0], "range": [0.1, 0.1, 0.0]}, "unbound_at_this_structure_or_too_weakly_bound_for_a_rate_in": ["RPBE"]}, "in_rev-vdW-DF2": {"bonded": "Co to 1 Al and 1 Co; Cl to 2 Al and 1 Co; Cl to 1 Co", "bonds_to_the_slab_Å": {"Co1–Al(s)": [2.49], "Co1–Co(s)": [2.69], "Cl26–Co(s)": [2.29], "Cl26–Al(s)": [2.66, 2.72], "Cl27–Co(s)": [2.28]}, "own_bonds_Å": {"Co1–N6": 2.21, "C2–N6": 1.47, "N6–C7": 1.48, "N6–C11": 1.48, "C11–C14": 1.51, "C14–N17": 1.49, "N17–C18": 1.47, "N17–C22": 1.48, "Co1–Cl26": 2.38, "Co1–Cl27": 2.36}, "bader_charge_e": -0.68, "bader_charges_e": {"Co1": 0.48, "C2": 0.29, "N6": -0.94, "C7": 0.29, "C11": 0.3, "C14": 0.31, "N17": -0.94, "C18": 0.28, "C22": 0.31, "Cl26": -0.67, "Cl27": -0.58}, "work_function_eV": {"clean": 5.01, "with_it": 3.64}, "d_band_centre_of_the_bonded_atoms_when_clean_eV": -0.72, "moment_of_the_cell_μB": 3.41, "largest_move_of_a_slab_atom_Å": 0.17, "wavenumbers_cm-1": "40 48 52 59 75 90 99 122 129 137 158 163 194 204 209 219 228 231 245 288 305 332 333 349 401 432 441 460 484 581 767 783 912 941 985 999 1002 1032 1054 1071 1079 1108 1139 1159 1191 1219 1225 1259 1280 1339 1357 1375 1386 1401 1403 1415 1426 1428 1433 1436 1442 1446 1449 1454 1470 2810 2870 2873 2892 2893 2897 2925 2939 2960 2998 3000 3003 3017 3028 3053 3065", "poses_and_their_eV_above_it_on_the_structures_mesh": [["Co to 1 Al and 1 Co; Cl to 2 Al and 1 Co; Cl to 1 Co", 0.0], ["Co to 1 Al; Cl to 1 Co (×2)", 0.1], ["Co to 1 Al; Cl to 1 Co (×2)", 0.13]], "structure_Å": "Co1 0.00 0.00 2.20; C2 0.22 3.11 2.87; H3 1.27 3.11 2.53; H4 -0.44 3.31 2.00; H5 0.09 3.93 3.60; N6 -0.12 1.81 3.46; C7 0.78 1.62 4.63; H8 0.71 0.60 5.03; H9 1.81 1.78 4.30; H10 0.53 2.35 5.42; C11 -1.54 1.85 3.88; H12 -2.15 1.95 2.96; H13 -1.73 2.74 4.51; C14 -1.91 0.60 4.64; H15 -2.99 0.62 4.90; H16 -1.37 0.57 5.60; N17 -1.59 -0.63 3.87; C18 -2.80 -1.12 3.21; H19 -3.25 -0.33 2.60; H20 -3.55 -1.46 3.95; H21 -2.56 -1.97 2.55; C22 -1.10 -1.68 4.79; H23 -0.96 -2.61 4.23; H24 -0.13 -1.39 5.22; H25 -1.83 -1.85 5.60; Cl26 0.28 -2.35 1.96; Cl27 2.36 0.13 2.22; Al(s) -0.32 1.04 -0.04; Co(s) -0.30 -1.43 -0.06; Al(s) -0.28 -3.98 -0.07; Al(s) 2.10 -2.32 -0.06; Co(s) 2.05 0.23 -0.03"}, "doubts": ["Some of these results are doubtful; see the notes after them."], "notes_on_the_results": {"doubts": ["It has a moment, but r²SCAN+rVV10 would make the whole slab a magnet. So that method ran without spin, and its energy includes rev-vdW-DF2's change with spin, of -0.65 eV.", "It has a moment in RPBE that differs from rev-vdW-DF2's by over 2 μB, so that energy may include the slab's own magnetism.", "The solid metal has r²SCAN+rVV10's own change with spin, which is larger than rev-vdW-DF2's. So no energy against it is given in that method where the surface takes rev-vdW-DF2's.", "In DFT 2 of its 5 starts didn't stay whole, and the lowest of those became Co(tmeda)Cl* + Cl*, so this minimum may be a high and short-lived one, whose energy is no guide to how strongly the face binds it."]}, "run_times": ["a search for a fragment's poses with the learned potential PET-MAD (139 atoms): 1,098 s on 16 vCPUs (AMD EPYC).", "relaxations with a learned potential, and not DFT (139 atoms): 46 s on one shared H100.", "rev-vdW-DF2 relaxation of a slab, 6 runs (112 to 139 atoms): 90 to 3,379 s each on 16 vCPUs (AMD EPYC, Intel Xeon).", "rev-vdW-DF2 single point on a slab, with a search for lower electronic states, 4 runs (112 to 139 atoms): 39 to 1,604 s each on 16 vCPUs (AMD EPYC, Intel Xeon).", "r²SCAN+rVV10 single point on a slab, with a search for lower electronic states, 2 runs (112 to 139 atoms): 229 to 598 s each on 16 vCPUs (AMD EPYC, Intel Xeon).", "optB88-vdW single point on a slab, with a search for lower electronic states, 2 runs (112 to 139 atoms): 59 to 879 s each on 16 vCPUs (AMD EPYC).", "RPBE single point on a slab, with a search for lower electronic states, 2 runs (112 to 139 atoms): 37 to 1,081 s each on 16 vCPUs (AMD EPYC, Intel Xeon).", "rev-vdW-DF2 force constants of an adsorbate by finite differences in the DFT code, 5 runs (139 atoms): 1,132 to 4,952 s each on 16 vCPUs (AMD EPYC, Intel Xeon)."]}